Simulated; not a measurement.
{"formula": "RbAuPuTe3", "space_group": "Cmcm", "property": "band gap", "method": {"name": "HSE06, without phonons or spin–orbit coupling", "program": "dft", "known_error": "In our tests HSE06 left no gap in two magnets that are measured to have one of about 1 eV or more."}, "notes": ["The calculation keeps the crystal's symmetry, so it could miss a gap that needs orbitals or charges to order, or atoms to pair.", "The remaining notes are on the crystal's structure and ground state.", "A partly filled 5f shell has several states in r²SCAN, and a calculation can end in one that is up to 0.1 eV per atom above the lowest, with another gap and another ranking of the magnetic orders. In our tests, r²SCAN's volumes for metals with moments on plutonium ran from 6% too small to 10% too large.", "The ground state's moments on plutonium are the spins alone, without the orbital moments that spin–orbit coupling brings. The real moments on plutonium, and their order, may be quite different, and in many such metals they vanish.", "DFT can miss strong correlation in the 5f bands of plutonium, so the real states at the Fermi level may be quite different.", "r²SCAN+rVV10 can give a metal moments that are too large, or that the real one lacks, and can choose the wrong order."], "caution": "Some of these results are doubtful; see the notes after them.", "values": {"band_gap_eV": 0.0}, "structure": {"cell": {"a": 4.401, "b": 16.029, "c": 11.267}, "sites": [["Rb", "4c", 0, 0.2461, 0.25], ["Au", "4c", 0, 0.537, 0.25], ["Pu", "4a", 0, 0, 0], ["Te", "4c", 0, 0.928, 0.25], ["Te", "8f", 0, 0.3697, 0.5475]], "relaxed_in": "r²SCAN+rVV10", "starting_structure": "a calculated one from the Alexandria database"}, "ground_state": {"method": "r²SCAN+rVV10", "program": "dft", "energy_above_hull_meV_per_atom": 1, "band_gap_eV": 0.0, "band_gap_with_spin_orbit_eV": 0.0, "magnetic_order": "antiferromagnetic", "kind_of_order_is_decided_in_this_method": false}, "notes_on_the_results": {"notes": ["The valence and conduction bands overlap, by at least 0.65 eV.", "HSE06's state is the lower of two that were found with the d or f orbitals filled differently, by 3 meV per atom.", "The remaining notes are on the crystal's structure and ground state.", "The magnetic order is undecided, since the lowest states are too close to rank with confidence.", "Spin–orbit coupling takes the ground state's density of states at the Fermi level from 0.27 to 0.14 per eV per atom."]}, "run_times": {"this_property": ["HSE06 single point with band energies, 3 runs (24 atoms, 10 k-points, bands at 8 k-points, spin-polarised): 45 to 98 min each on 32 vCPUs (Intel Xeon), summing to 3.3 h.", "PBEsol+U single point, with its SCF unconverged (24 atoms, 4 k-points, spin-polarised): 3.4 min on 4 vCPUs (Intel Xeon).", "PBEsol+U single point, 3 runs (24 atoms, 4 k-points, spin-polarised): 29 s to 2.8 min each on 4 vCPUs, summing to 4.5 min.", "PBEsol+U search for the lowest filling of the orbitals (24 atoms, 4 k-points, spin-polarised, light settings): 9.6 min on 16 vCPUs (AMD EPYC).", "HSE06 single point with band energies, with its SCF unconverged, 2 runs (24 atoms, 10 k-points, bands at 8 k-points, spin-polarised): 8.4 to 16 min each on 32 vCPUs (Intel Xeon).", "Together these used 120 vCPU-hours."]}}